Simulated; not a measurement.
{"formula": "NiPtS4", "space_group": "C2/m", "property": "plasma frequency and Fermi velocity", "method": {"name": "r²SCAN+rVV10", "program": "The DFT code and BoltzTraP2 26.3.1", "known_error": "In our tests on 28 metals, its plasma frequencies missed the measured ones by 13% in the median and were mostly too high, most of all in the magnets Fe and FeSn, at 1.7 and 2.6 times the measured."}, "notes": ["BoltzTraP2 interpolated the bands from 614 irreducible k-points. The sums over the Fermi surface are at 300 K, without spin–orbit coupling. The plasma frequency is Drude's, unscreened. All electrons are taken to have one mean free path λ, which isn't calculated. Correlations that make electrons heavier are left out."], "values": {"plasma_frequency_eV": 1.76, "rms_fermi_velocity_1e5_m_per_s": 2.95, "resistivity_times_mean_free_path_1e-16_ohm_m2": 49.0, "lowest_plasma_frequency_eV": 1.29, "highest_plasma_frequency_eV": 1.97, "resistivity_times_mean_free_path_along_best_axis_1e-16_ohm_m2": 39.3, "resistivity_times_mean_free_path_along_worst_axis_1e-16_ohm_m2": 91.8}, "structure": {"cell": {"a": 11.635, "b": 3.466, "c": 5.966, "beta": 120.49}, "sites": [["Ni", "2a", 0, 0, 0], ["Pt", "2d", 0, 0.5, 0.5], ["S", "4i", 0.1206, 0, 0.4403], ["S", "4i", 0.3821, 0, 0.0372]], "relaxed_in": "r²SCAN+rVV10", "starting_structure": "a calculated one from the Alexandria database"}, "ground_state": {"method": "r²SCAN+rVV10", "program": "dft", "energy_above_hull_meV_per_atom": 78, "magnetic_order": "none"}, "notes_on_the_results": {"notes": ["The plasma frequency is 1.97 eV along b, 1.93 at 3° from a and 1.29 at 3° from the normal to the ab plane, with a root mean square of 1.76. On their own k-mesh, these sums have 0.24 states per eV and atom at the Fermi level.", "The resistivity times λ is 39.3 × 10⁻¹⁶ Ω m² along b, 40.2 at 3° from a and 91.8 at 3° from the normal to the ab plane, with a harmonic mean of 49.0."]}, "run_times": {"this_property": ["r²SCAN+rVV10 single point with band energies, 3 runs (6 atoms, 480 k-points): from 9 s (bands at 614 k-points) to 11 s (bands at 218 k-points) on 16 vCPUs (AMD EPYC), summing to 30 s.", "BoltzTraP2, band interpolation and Boltzmann transport, 2 runs (6 atoms): 3 s (3 bands, 218 irreducible k-points) and 4 s (4 bands, 614 irreducible k-points) on 4 vCPUs (AMD EPYC).", "Together these used 8.5 vCPU-minutes."]}}